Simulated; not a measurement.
{"formula": "Sr2Bi3", "space_group": "Pnna", "property": "surface energy and work function", "of": {"face": "(1 0 0)", "terminations": ["Bi, with 2 Sr at 1.13 Å beneath it as cut", "2 Bi, with 2 Sr at 1.49 Å beneath it as cut"]}, "method": {"name": "r²SCAN+rVV10 on a slab", "program": "dft", "known_error": "In our r²SCAN tests, work functions were 0.2 eV too low on average and up to 0.7 (37 faces of 16 crystals), and five elements' mean surface energies within 21% of measurement; compounds' are untested."}, "notes": ["The surface stress is rough: in our test on one face of a metal, it went from 0.8 to 1.9 N/m with the mesh and the thickness.", "The cut breaks 13.3 Sr–Bi (3.41 to 3.49 Å) and 4.4 Bi–Bi (3.30 Å) bonds per nm², for the two new faces together.", "The slab's two sides differ, so its energy and stress are their means, and any pair of numbers is in the order of the terminations.", "The slab is bare and stoichiometric. A learned potential (PET-OMat) chose its cut and starting positions, from which r²SCAN+rVV10 relaxed it, with its middle held. A reconstruction may have been missed, and no other thickness was tried.", "The values leave out spin–orbit coupling."], "structure": {"cell": {"a": 15.586, "b": 6.802, "c": 6.612}, "sites": [["Sr", "4c", 0.25, 0, 0.06], ["Sr", "4d", 0.0005, 0.25, 0.25], ["Bi", "4d", 0.4278, 0.25, 0.25], ["Bi", "8e", 0.1547, 0.0623, 0.5787]], "relaxed_in": "r²SCAN+rVV10", "starting_structure": "a measured one from the Crystallography Open Database", "slab": {"atoms": 20, "thickness_A": 15.6, "surface_cell": {"a": 6.61, "b": 6.8, "gamma": 90.0}}}, "values": {"mean_surface_energy_J_per_m2": 0.56, "work_function_eV": [3.62, 3.95], "mean_tensile_surface_stress_averaged_over_directions_N_per_m": 0.7, "outer_atoms_move_out_from_slab_middle_A": [{"Bi": -0.39}, {"Bi": 0.07}]}, "ground_state": {"method": "r²SCAN+rVV10", "program": "dft", "energy_above_hull_meV_per_atom": 0, "magnetic_order": "none"}, "notes_on_the_results": {"notes": ["Another cut of this face gives 0.69 J/m², as the mean of its two sides.", "The remaining notes are on the crystal's structure and ground state.", "An estimate puts this formula's other structure higher. It rests on a stored DFT result in the DFT code's r²SCAN, shifted by a fit to the scale of the DFT code's r²SCAN+rVV10. Only the shift depends on a structure that a learned potential relaxed."]}, "run_times": {"this_property": ["The learned potential PET-OMat, first guess at the structure, which DFT may not use (20 atoms): 10 s on 4 vCPUs (AMD EPYC).", "The learned potential PET-OMat, screening and relaxations of candidate slabs, 3 runs (at most 112 atoms): from 62 s (1 face) to 6.5 min (13 faces) on 16 vCPUs, summing to 9.0 min.", "r²SCAN+rVV10 relaxation in a fixed cell, 5 runs (cell with vacuum): from 52 s (20 atoms, 36 k-points, 6 steps) to 2.3 min (40 atoms, 18 k-points, 7 steps) on 16 vCPUs (AMD EPYC), summing to 8.2 min.", "r²SCAN+rVV10 single point, 9 runs: from 46 s (20 atoms, 360 k-points) to 2.1 min (40 atoms, 36 k-points, cell with vacuum) on 16 vCPUs (AMD EPYC), summing to 13 min.", "r²SCAN+rVV10 single point with band energies, 2 runs (40 atoms, 36 k-points, bands at 17 k-points, cell with vacuum): 1.9 to 3.0 min each on 16 vCPUs (AMD EPYC).", "Together these used 9.3 vCPU-hours.", "These runs were for 5 cuts of its faces together."]}}